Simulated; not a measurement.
{"material": "AlN with Ca on 6.25% of the cation sites and compensating vacancies on 2.08% of the N sites, stress-free", "wanted": "its permittivity, stiffness and piezoelectric constants", "series": ["AlN with 3 X on cation sites and 1 anion vacancy, in a cell of 48 formula units, stress-free: the element X changes", "Wurtzites with 3 Ca on cation sites and 1 anion vacancy, in a cell of 48 formula units, stress-free: the host changes", "AlN with 3n Ca on cation sites and n anion vacancies, in a cell of 48 formula units, stress-free: the number n changes"], "method": "Plane-wave PAW DFT in our DFT code, at 0 K, in a neutral periodic cell of 48 formula units, Al45Ca3N47, with a smooth cutoff centred at 570 eV (510 in HSE06). Structures were searched with the learned potential PET-MAD, and relaxed on the forces of r²SCAN+rVV10. The cations are in one fixed quasi-random arrangement. Vacancies and guest anions are on the lowest sites that a search of the stress-free phase found. The cell's a and c are relaxed, and it keeps its hexagonal shape. Values in r²SCAN, PBEsol, LDA and HSE06 are each relaxed again in that functional, on its own lattice. Gaps are between the last filled and the first empty level on four k-points that include Γ, after a search for lower electronic states. Optical permittivities and Born charges are by perturbation theory, on k-points that our DFT code refines. The ions' harmonic response, the stiffness and the Berry phases are by finite differences on the k-point (¼, ¼, ¼), and in HSE06 on those four points.", "definitions": "Permittivities are relative and at fixed strain, stiffnesses are at fixed field, and piezoelectric constants are the proper ones. All are those of one domain, with no part from moving walls, hopping defects or a change of phase. Axis 3 is c, from a cation to the anion that it bonds along c, and the tensors are averaged about it. d33f = e33/C33 and e31f = e31 − e33·C13/C33 are a clamped film's, kt² = e33²/(e33² + ε₀·ε33·C33), and the sound speed is the longitudinal one at open circuit. The effective polar frequency is that at which one vibration with all the Born charges' strength would give the ions' part of the permittivity. The shifts are means along axis 3, for a field or a strain along it, and linearity is tested only there. Coordinations are Hoppe's effective ones.", "known_errors": ["Mean errors of r²SCAN+rVV10 against measurements at room temperature, with marks that were set beforehand: undoped wurtzites' stiffness, 5% on 15 values (mark 10%); undoped wurtzites' piezoelectric constants, 17% on 6 values (mark 20%); undoped wurtzites' static permittivity, 8% on 5 values (mark 15%); AlScN's stiffness, 5% on 14 values (mark 10%) and 8% on 6 changes with doping (mark 50%); AlScN's piezoelectric constants e, 10% on 11 values (mark 20%) and 22% on 2 changes with doping (mark 50%); AlScN's piezoelectric constants d, 13% on 7 values (mark 30%); d33 in wurtzite alloys other than AlScN, 57% on 4 values (mark 30%), which misses; their gain in d33, 37% on 6 changes with doping (mark 50%); AlN alloys' coupling, 36% on 7 values (mark 30%) and 65% on 2 changes with doping (mark 50%), which misses; AlN alloys' sound speed, 6% on 5 values (mark 7%) and 20% on 3 changes with doping (mark 50%); AlN alloys' static permittivity, 19% on 8 values (mark 20%); wurtzites' optical permittivity, 12% on 11 values (mark 10%) and 37% on 5 changes with doping (mark 50%), which misses.", "For AlN and its alloys alone, the sizes were off by these amounts: static permittivity −35 to +15% (9 values); constants e −13 to +24% (14 values); constants d −22 to +28% (9 values); coupling −4 to +94% (7 values); stiffness −16 to +14% (19 values); optical permittivity −6 to −3% (3 values).", "Most alloys' measured values are films' or resonators', and laboratories differ by up to about half, so that error may not all be the method's. Strained films, GaN's piezoelectric constants and hosts other than AlN, GaN and ZnO weren't checked against measurements.", "Against denser k-meshes, in three alloys, the semilocal permittivities, stiffnesses and e33 moved by 0.2% at most, and the shears' e by under 2%.", "In 8 polar cells VASP, along our DFT code's patterns of shifts, differed on average by 12.6% in the ions' part of ε33, 1.2% in e33 and 0.3% in C33.", "In 12 nitride alloys, the standard deviation between two or three quasi-random arrangements was 0 to 8% in e33, 1 to 12% in d33f and 0 to 5% in ε33."], "phases": {"wurtzite": {"static_permittivity_33": {"r²SCAN+rVV10": 11.14, "r²SCAN": 10.84, "PBEsol": 11.95, "LDA": 11.44, "HSE06": 10.73}, "static_permittivity_11": {"r²SCAN+rVV10": 8.32, "r²SCAN": 8.34, "PBEsol": 8.92, "LDA": 8.72, "HSE06": 8.23}, "optical_permittivity_33": {"r²SCAN+rVV10": 4.6, "r²SCAN": 4.57, "PBEsol": 5.05, "LDA": 4.95, "HSE06": 4.45}, "optical_permittivity_11": {"r²SCAN+rVV10": 4.39, "r²SCAN": 4.37, "PBEsol": 4.8, "LDA": 4.71, "HSE06": 4.26}, "e33_C_per_m2": {"r²SCAN+rVV10": 2.35, "r²SCAN": 2.18, "PBEsol": 2.4, "LDA": 2.31, "HSE06": 2.25}, "e31_C_per_m2": {"r²SCAN+rVV10": -0.29, "r²SCAN": -0.3, "PBEsol": -0.32, "LDA": -0.42, "HSE06": -0.3}, "e15_C_per_m2": {"r²SCAN+rVV10": -0.33, "r²SCAN": -0.32, "PBEsol": -0.36, "LDA": -0.38, "HSE06": -0.33}, "d33_pm_per_V": {"r²SCAN+rVV10": 9.9, "r²SCAN": 9.0, "PBEsol": 11.2, "LDA": 10.3, "HSE06": 9.5}, "d31_pm_per_V": {"r²SCAN+rVV10": -2.5, "r²SCAN": -2.3, "PBEsol": -3.0, "LDA": -3.1, "HSE06": -2.5}, "d15_pm_per_V": {"r²SCAN+rVV10": -3.2, "r²SCAN": -3.0, "PBEsol": -3.8, "LDA": -3.8, "HSE06": -3.2}, "d33f_pm_per_V": {"r²SCAN+rVV10": 8.33, "r²SCAN": 7.61, "PBEsol": 9.19, "LDA": 8.11, "HSE06": 8.0}, "e31f_C_per_m2": {"r²SCAN+rVV10": -1.02, "r²SCAN": -0.95, "PBEsol": -1.13, "LDA": -1.22, "HSE06": -1.0}, "thickness_coupling_kt2_percent": {"r²SCAN+rVV10": 16.6, "r²SCAN": 14.7, "PBEsol": 17.2, "LDA": 15.6, "HSE06": 16.0}, "C33_GPa": {"r²SCAN+rVV10": 283, "r²SCAN": 287, "PBEsol": 261, "LDA": 285, "HSE06": 282}, "C11_GPa": {"r²SCAN+rVV10": 341, "r²SCAN": 339, "PBEsol": 316, "LDA": 334, "HSE06": 338}, "C12_GPa": {"r²SCAN+rVV10": 122, "r²SCAN": 119, "PBEsol": 118, "LDA": 128, "HSE06": 120}, "C13_GPa": {"r²SCAN+rVV10": 88, "r²SCAN": 86, "PBEsol": 88, "LDA": 99, "HSE06": 87}, "C44_GPa": {"r²SCAN+rVV10": 104, "r²SCAN": 104, "PBEsol": 95, "LDA": 99, "HSE06": 104}, "sound_speed_along_c_km_per_s": {"r²SCAN+rVV10": 10.26, "r²SCAN": 10.25, "PBEsol": 9.94, "LDA": 10.16, "HSE06": 10.22}, "gap_eV": {"r²SCAN+rVV10": 1.95, "r²SCAN": 1.94, "PBEsol": 1.56, "LDA": 1.61, "HSE06": 2.74}, "lattice_constants_A": {"r²SCAN+rVV10": [3.148, 4.995], "r²SCAN": [3.152, 5.005], "PBEsol": [3.156, 5.002], "LDA": [3.131, 4.958], "HSE06": [3.15, 4.994]}, "what_explains_them_in_r²SCAN+rVV10": {"c_over_a": 1.587, "mean_u": 0.388, "least_and_most_buckling_of_a_column_A": [0.1, 0.66], "volume_per_cation_site_A3": 21.43, "density_g_per_cm3": 3.217, "by_element": {"Al": {"coordination": 3.9, "bond_A": 1.89, "bader_charge_e": 2.49, "born_charge_11_33_e": [2.52, 2.68], "shift_against_N_pm_per_MV_per_cm": 0.29, "shift_against_N_pm_per_percent_of_strain": 1.32}, "Ca": {"coordination": 3.6, "bond_A": 2.246, "bader_charge_e": 1.42, "born_charge_11_33_e": [2.24, 2.29], "shift_against_N_pm_per_MV_per_cm": 0.02, "shift_against_N_pm_per_percent_of_strain": -0.1}, "N": {"coordination": 3.8, "bond_A": 1.894, "bader_charge_e": -2.48, "born_charge_11_33_e": [-2.56, -2.71]}}, "largest_shear_stress_that_the_held_shape_leaves_GPa": 0.3, "vacancies'_and_guest_anions'_sites": [{"what": "anion vacancy", "bonded_sites": ["Al", "Al", "Al", "Ca"], "nearest_dopant_A": 1.9}], "effective_polar_frequency_11_33_per_cm": [634, 521], "ions'_part_of_the_permittivity_33": {"linear": 6.55, "between fields of ±1 MV/cm": 6.53}, "with_the_ions_clamped": {"e33_C_per_m2": -0.36, "C33_GPa": 431}, "ions'_part_of_e33_C_per_m2": {"linear": 2.71, "between strains of ±0.5%": 2.64}}}}, "changes": {"from": "AlN, stress-free", "the wurtzite phase's static permittivity along c": {"r²SCAN+rVV10": 1.99, "r²SCAN": 1.67, "PBEsol": 2.16, "LDA": 1.91, "HSE06": 1.58, "methods_agree_on_the_sign": "yes"}, "the wurtzite phase's e33, in C/m²": {"r²SCAN+rVV10": 0.84, "r²SCAN": 0.72, "PBEsol": 0.81, "LDA": 0.67, "HSE06": 0.72, "methods_agree_on_the_sign": "yes"}, "the wurtzite phase's d33 with its plane clamped, in pm/V": {"r²SCAN+rVV10": 4.41, "r²SCAN": 3.8, "PBEsol": 4.71, "LDA": 3.68, "HSE06": 3.98, "methods_agree_on_the_sign": "yes"}, "the wurtzite phase's thickness coupling kt², in %": {"r²SCAN+rVV10": 9.8, "r²SCAN": 8.3, "PBEsol": 9.6, "LDA": 7.7, "HSE06": 8.9, "methods_agree_on_the_sign": "yes"}, "the wurtzite phase's C33, in GPa": {"r²SCAN+rVV10": -101, "r²SCAN": -97, "PBEsol": -93, "LDA": -86, "HSE06": -99, "methods_agree_on_the_sign": "yes"}}, "r²SCAN+rVV10_structure_of_the_wurtzite_phase": {"cell_A": [[9.443, 0.0, 0.0], [0.0, 10.904, 0.0], [0.0, 0.0, 9.989]], "fractional_positions": {"Al": "0.9986 0.0011 0.0018; 0.1644 0.2518 0.0004; 0.0015 0.1661 0.2517; 0.1637 0.4168 0.2519; 0.9982 0.9946 0.4981; 0.1644 0.2532 0.4993; 0.0043 0.1625 0.7489; 0.1727 0.4183 0.7498; 0.0027 0.5026 0.0039; 0.1648 0.7486 0.0036; 0.9991 0.6677 0.2505; 0.1606 0.9127 0.2473; 0.9949 0.4965 0.5009; 0.1602 0.7458 0.4981; 0.0020 0.6670 0.7539; 0.1639 0.9161 0.7558; 0.3302 0.0016 0.0005; 0.4992 0.2512 0.0017; 0.3282 0.1710 0.2479; 0.4909 0.4092 0.2460; 0.4963 0.2464 0.4990; 0.3321 0.1669 0.7546; 0.3330 0.5000 0.0025; 0.4903 0.7508 0.9942; 0.3279 0.6681 0.2486; 0.4955 0.9158 0.2419; 0.3265 0.5002 0.4977; 0.4969 0.7415 0.5132; 0.3226 0.6683 0.7512; 0.4936 0.9238 0.7582; 0.6662 0.9997 0.0017; 0.8302 0.2438 0.0033; 0.6641 0.1625 0.2505; 0.8408 0.4075 0.2476; 0.6692 0.9900 0.4965; 0.8310 0.2424 0.4991; 0.6616 0.1602 0.7496; 0.8744 0.3940 0.7699; 0.6648 0.5018 0.0174; 0.8387 0.7534 0.9980; 0.8398 0.9202 0.2486; 0.6689 0.4913 0.4344; 0.8383 0.7472 0.5135; 0.6674 0.7010 0.7496; 0.8363 0.9237 0.7526", "Ca": "0.3379 0.9956 0.4913; 0.5303 0.4325 0.7315; 0.6613 0.6970 0.2716", "N": "0.0008 0.0053 0.1898; 0.1611 0.2534 0.1892; 0.9989 0.1634 0.4433; 0.1592 0.4188 0.4414; 0.0005 0.0008 0.6905; 0.1643 0.2525 0.6923; 0.9982 0.1680 0.9389; 0.1647 0.4177 0.9405; 0.9980 0.4996 0.1918; 0.1632 0.7457 0.1913; 0.9927 0.6595 0.4434; 0.1419 0.9010 0.4313; 0.9962 0.4999 0.6930; 0.1612 0.7523 0.6904; 0.0004 0.6646 0.9408; 0.1621 0.9149 0.9475; 0.3279 0.0032 0.1965; 0.4996 0.2449 0.1914; 0.3284 0.1905 0.4310; 0.4972 0.4148 0.4457; 0.3269 0.0006 0.7169; 0.4989 0.2338 0.6864; 0.3310 0.1705 0.9463; 0.5032 0.4196 0.9627; 0.3287 0.4993 0.1949; 0.4709 0.7592 0.1741; 0.3325 0.6659 0.4410; 0.5306 0.8874 0.4255; 0.3187 0.5101 0.6840; 0.4899 0.7561 0.7018; 0.3268 0.6641 0.9386; 0.5003 0.9191 0.9454; 0.6678 0.9980 0.1904; 0.8330 0.2443 0.1915; 0.6645 0.1600 0.4413; 0.8366 0.4062 0.4402; 0.6656 0.9945 0.6902; 0.8305 0.2474 0.6923; 0.6649 0.1657 0.9406; 0.8307 0.4159 0.9472; 0.6679 0.4890 0.2163; 0.8559 0.7629 0.1805; 0.6689 0.6461 0.5075; 0.8338 0.9095 0.4416; 0.8420 0.7578 0.7012; 0.6664 0.6642 0.9366; 0.8325 0.9202 0.9401"}}, "run_times": ["one phase's search with PET-MAD, and its r²SCAN+rVV10 relaxations in our DFT code, 2 runs (95 atoms): 924 to 944 s each on 8 vCPUs (Intel Xeon).", "r²SCAN+rVV10 relaxations and responses to fields and strains, for 1 phase, in our DFT code (95 atoms): 618 s on 16 vCPUs (AMD EPYC).", "the phases relaxed again in r²SCAN, in our DFT code, with steps from PET-MAD (95 atoms): 63 s on 8 vCPUs (Intel Xeon).", "r²SCAN relaxations and responses to fields and strains, for 1 phase, in our DFT code (95 atoms): 322 s on 16 vCPUs (AMD EPYC).", "the phases relaxed again in PBEsol, in our DFT code, with steps from PET-MAD (95 atoms): 42 s on 8 vCPUs (Intel Xeon).", "PBEsol relaxations and responses to fields and strains, for 1 phase, in our DFT code (95 atoms): 387 s on 16 vCPUs (AMD EPYC).", "the phases relaxed again in LDA, in our DFT code, with steps from PET-MAD (95 atoms): 57 s on 8 vCPUs (Intel Xeon).", "LDA relaxations and responses to fields and strains, for 1 phase, in our DFT code (95 atoms): 725 s on 16 vCPUs (Intel Xeon).", "HSE06 relaxations and responses to fields and strains, for 1 phase, in our DFT code (95 atoms): 9,197 s on 16 vCPUs (Intel Xeon)."]}